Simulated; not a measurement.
{"material": "amorphous Si₅₅P₃₀K₁₅ oxide", "nominal_atomic_percent": {"K": 5.13, "O": 65.81, "P": 10.26, "Si": 18.8}, "how_its_cells_were_made": "The learned potential PET-MAD-S 1.6 cooled 6 melts of about 102 atoms (starting temperature 3800 to 4400 K) at 84 to 98 K/ps, with its pressure corrected to DFT's, to 45% of their starting temperature, and then to 300 K in a few ps. VASP, in r²SCAN+rVV10 without spin, then relaxed each glass's atoms and volume at 0 K. Springs kept the hot anions from pairing. So fast a quench leaves more disorder than a real glass has, and the composition may really crystallise or unmix.", "cell": "Number 2 of 6. One cell's values scatter about the glass's.", "atoms_in_the_cell": {"K": 6, "O": 66, "P": 10, "Si": 19}, "structure": {"method": "A learned potential's quench, last relaxed in r²SCAN+rVV10 by our DFT code.", "cubic_cell_side_angstrom": 11.437, "positions_angstrom": {"K": [[2.05, 6.32, 3.41], [7.39, 0.74, 6.79], [4.69, 3.14, 4.68], [6.69, 7.21, 6.29], [2.26, 11.19, 6.21], [6.04, 6.88, 2.56]], "O": [[9.48, 0.09, 8.85], [11.16, 6.42, 4.24], [10.38, 1.94, 3.71], [6.47, 10.37, 1.1], [4.03, 10.47, 3.29], [2.42, 5.28, 8.12], [1.14, 7.34, 9.1], [0.67, 11.25, 8.58], [8.76, 2.49, 8.63], [8.19, 9.55, 6.51], [8.6, 10.29, 2.55], [6.38, 11.32, 3.6], [10.74, 1.86, 10.18], [1.9, 9.96, 2.12], [5.42, 10.77, 10.14], [10.61, 9.17, 9.19], [5.18, 5.78, 11.16], [1.23, 0.59, 11.14], [0.73, 3.3, 0.15], [3.73, 7.19, 9.47], [11.09, 7.68, 11.24], [4.75, 2.08, 2.38], [1.46, 9.01, 4.43], [3.96, 3.2, 7.51], [1.45, 2.93, 7.1], [11.12, 9.12, 2.55], [3.35, 3.62, 0.63], [6.58, 4.99, 4.45], [8.5, 7.27, 10.52], [1.46, 9.56, 10.41], [11.0, 3.58, 5.45], [5.45, 8.35, 11.2], [0.95, 1.66, 1.95], [1.39, 1.94, 4.64], [8.58, 6.43, 8.12], [4.89, 11.02, 5.57], [9.09, 8.18, 1.45], [8.57, 3.11, 5.02], [7.16, 5.09, 0.96], [4.16, 1.31, 11.29], [8.94, 3.18, 0.78], [9.94, 1.31, 6.12], [5.82, 8.95, 4.28], [0.47, 11.2, 3.72], [9.76, 5.67, 0.77], [8.4, 1.19, 10.78], [9.8, 9.76, 4.51], [3.89, 10.14, 0.8], [8.83, 4.62, 2.98], [2.39, 3.11, 9.59], [10.24, 1.11, 1.04], [3.08, 0.03, 9.28], [5.37, 4.04, 9.38], [8.95, 7.6, 3.78], [8.96, 5.69, 5.34], [6.38, 3.11, 7.17], [7.81, 1.16, 1.76], [3.68, 8.12, 2.31], [2.06, 5.47, 10.72], [7.57, 5.0, 9.98], [10.64, 10.11, 6.78], [5.93, 3.11, 0.19], [6.39, 7.05, 9.17], [2.21, 4.44, 5.03], [10.0, 7.82, 6.04], [5.27, 1.56, 8.81]], "P": [[7.85, 6.4, 9.38], [9.87, 6.81, 4.8], [5.33, 10.35, 4.32], [9.97, 2.44, 5.17], [3.43, 9.56, 2.16], [9.43, 1.54, 9.5], [8.84, 1.67, 0.76], [0.85, 9.76, 3.32], [5.36, 3.06, 8.22], [9.54, 9.36, 5.95]], "Si": [[4.47, 0.65, 9.89], [9.62, 7.21, 0.3], [0.47, 1.38, 3.43], [8.08, 4.59, 4.43], [2.35, 6.31, 9.36], [1.63, 11.11, 9.91], [0.36, 8.42, 10.0], [5.14, 7.09, 10.24], [0.3, 1.74, 0.38], [9.47, 8.96, 2.9], [2.5, 3.66, 8.08], [6.27, 4.55, 10.98], [7.28, 11.1, 2.27], [2.15, 3.86, 11.03], [8.63, 4.69, 1.4], [5.35, 9.92, 0.06], [1.23, 3.35, 5.52], [10.67, 10.54, 8.35], [4.56, 2.51, 0.91]]}}, "density": {"method": "The volume that VASP's r²SCAN+rVV10 gave after the learned potential's quench.", "known_error": "It was 4% from the measured density (root mean square) in 45 oxide glasses and dense films.", "g_per_cm3": 2.37}, "thermal_conductivity": {"method": "Calculated by the harmonic theory of Allen and Feldman, in r²SCAN+rVV10 without spin, by our plane-wave PAW DFT code. That relaxed the cell's atoms again at its volume, to 0.003 eV/Å, and found its force constants by perturbation theory, at 500 eV and Γ. They were interpolated to 4×4×4 wavevectors, with the long-ranged forces of the Born charges. A mode's diffusivity sums its couplings to the others by the heat flux, and we gave that sum's delta function a Gaussian's standard deviation of 1.4 meV, which is four spacings of the lower half of the modes. The modes have Bose–Einstein statistics, and the structure is frozen at every temperature. Anharmonicity, the long free paths of sound waves, any electrons' heat and a film's interfaces are left out.", "known_error": "It usually reads low, and it failed its check on films. For about 55 bulk oxide glasses at room temperature, it gave a median 0.8 of the measured value, and 0.65 to 1.1 for eight in ten. About a quarter of those were measured as diffusivities, which we multiplied by our own heat capacities. For 19 oxide and nitride films the median was 0.8 too, but that range was 0.5 to 1.6, and it predicted the changes between one laboratory's films no better than assuming none. In–Zn and In–Ga–Zn oxides read 0.45 to 0.75, and no oxide of Hf or Zr could be checked. Other temperatures are nearly unchecked, and the cold values can be much lower still, as Si₃N₄'s was at 100 K.", "at_300_k_w_per_m_k": 0.657, "along_x_y_and_z_at_300_k_w_per_m_k": [0.642, 0.776, 0.554], "by_temperature_w_per_m_k": {"100 K": 0.353, "150 K": 0.468, "200 K": 0.55, "250 K": 0.611, "300 K": 0.657, "400 K": 0.722, "500 K": 0.764, "600 K": 0.791}}, "dielectric_response": {"method": "Perturbation theory in r²SCAN+rVV10 by our DFT code, on a shifted 2×2×2 mesh, with the ions' part from the harmonic modes at Γ. One soft mode can dominate that part in a cell.", "known_error": "These weren't themselves checked against measurements. In 356 oxide cells both constants were a median 2% above those of a method in VASP, whose static constant erred by about 25% against measured oxides. That one was 1.6 to 1.8 times too high for five of nine films with much La or Zr, and only 0.4 to 0.6 of the four highest measured constants, those of Nb₂O₅, SrTa₂O₆, LaLuO₃ and a bismuth borate.", "electronic_dielectric_constant": 2.21, "static_dielectric_constant": 5.5, "mean_born_charges_e": {"K": 1.2, "O": -1.55, "P": 3.34, "Si": 3.24}}, "run_times": ["r²SCAN+rVV10 relaxation, perturbation theory with a field and Allen–Feldman sums in our DFT code (101 atoms): 451 s on 16 vCPUs (AMD EPYC)."]}